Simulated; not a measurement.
{"formula": "Nb2Si", "space_group": "Pnma", "property": "orbital make-up of the electronic states", "method": {"name": "r²SCAN, with Löwdin's projections of the states", "program": "our DFT code", "known_error": "In our tests on 61 crystals, our DFT code and VASP agreed within 0.05 eV on a centre and 1 point on a share nine times in ten, but another choice of orbitals often changes a share by 10 to 60% of itself, and typically moves a centre by 0.1 eV, or by 0.3 for an early metal's d and 0.7 for a metal's p."}, "notes": ["Our DFT code projects the states on free atoms' orbitals, made orthogonal by Löwdin's method, and our own script averages over energy, so counts and shares are approximate.", "A shell's centre is the mean energy of the middle 80% of its filled states, over all its element's atoms, and its marks are the means around their 10% and 90% points. Its count includes its share of the bonds, so a formally empty shell has one too.", "Energies are from the Fermi level, and states are counted down to −17 eV. A shell may have gaps between its marks, so its centre is a mean and needn't be a level. Weight in a distant band can pull a mark far out, and the centre too.", "Densities of states are of both spins, and are converged to about 5%, except beside narrow peaks and in dips. Those at the Fermi level are averaged over about 0.1 eV, so beside a steep edge they take in its tail.", "The rest of the states lies in shells that aren't named, such as most elements' outer s, or in no orbital, as between the atoms. Most metals' empty p shells aren't projected on, so their neighbours' counts and shares take in part of that weight."], "values": {"filled_shells": {"Nb 4d": {"electrons_per_atom": 4.3, "centre_eV": -2.45, "lower_mark_eV": -5.6, "upper_mark_eV": -0.9}, "Si 3p": {"electrons_per_atom": 2.8, "centre_eV": -3.56, "lower_mark_eV": -5.2, "upper_mark_eV": -1.6}}, "states_at_the_fermi_level_per_eV_per_atom": 0.35, "mean_states_per_eV_per_atom_in_ranges_from_the_fermi_level": {"−1.5 to 0 eV": 0.58, "−0.3 to 0 eV": 0.34, "0 to 0.3 eV": 0.38, "0 to 1.5 eV": 0.61}, "shares_at_the_fermi_level_percent": {"Nb 4d": 89, "Si 3p": 6, "the rest": 5}, "states_at_the_fermi_level_per_eV_per_atom_of_its_element": {"Nb 4d": 0.47, "Si 3p": 0.062}}, "structure": {"cell": {"a": 6.756, "b": 3.504, "c": 8.362}, "sites": [["Nb", "4c", 0.0428, 0.25, 0.1702], ["Nb", "4c", 0.1383, 0.25, 0.5625], ["Si", "4c", 0.2487, 0.25, 0.8596]], "relaxed_in": "r²SCAN", "starting_structure": "a calculated one from the Open Quantum Materials Database"}, "ground_state": {"method": "r²SCAN", "program": "our DFT code", "energy_above_hull_meV_per_atom": 10, "magnetic_order": "none"}, "notes_on_the_results": {"notes": ["Within 1.5 eV of the Fermi level the density of states, per eV and atom and averaged over about 0.1 eV, is highest (1.18) at the lower end of that range. Within 1.5 eV of the Fermi level it is lowest (0.27) at −0.50 eV."]}, "run_times": {"this_property": ["Our DFT code, r²SCAN single point with density of states (12 atoms, 300 k-points, 1,520-point k-mesh for the density of states): 25 s on 16 vCPUs (AMD EPYC)."]}}